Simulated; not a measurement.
{"series": "The residual resistivity of CuAl2 (θ phase) with Ta on sites of Al", "what_changes": "their number", "about": "These values are gathered from the members' own records, and the series may have further members that aren't given here. A pair of members is compared in the methods that have both. The methods disagree on it if two put it in opposite orders, each by more than any stated margin, and it's otherwise too close to tell if one is within that margin. Signs are counted likewise. A percentage is null where the mean size is within the margin. Agreement between methods doesn't show that they're right.", "quantities": [{"quantity": "the residual resistivity, in µΩ·cm", "methods_and_checks": ["The Kubo–Greenwood formula on plane-wave DFT in VASP, with our own extrapolation from an added scattering rate η to none, in three random supercells of about 200 sites, with their atoms at rest after relaxations by a learned potential and then PBEsol. The cells' scatter leaves a value unsure by several per cent or more, in all the methods alike, so close members' order is unsure. We didn't calculate whether a crystal would hold so much disorder. We compared about 680 of our results with about 3 defects for each 100 sites, in PBEsol, with the dilute limit by another method and program, which they needn't match exactly. In hosts with ample carriers, about 530 defects with no spin gave a median of 0.99 times that limit, with four fifths between 0.78 and 1.22 times, and all between 0.3 and 2.5. Another 70 weak scatterers, whose limit is under 5 µΩ·cm, gave 0.8 to 2.3 times, and 34 that were run with spin 0.2 to 1.9. In semimetals and other hosts with few carriers, 46 gave 0.1 to 3.3 times. That leaves out the cases that we call unresolved and ten whose guests lay in another place, and no larger amount was compared. The functionals share these errors, so their spread is no bound on them. This method narrowly passed its lab check on crystals. r²SCAN (or PBEsol, for three with moments) was off by a factor of 1.32 on average, where our limit for passing is 1.35, against the measured residual resistivities of 21 crystals with 2 to 26% of vacancies or solutes. It gave 0.6 to 1.3 times the measured value, but 3.5 times for one nitride whose perfect crystal is unstable. It put in the right order all ten pairs that differ only in amount, and whose measured values differ by over 20%. None had interstitials or exchanged atoms, and none was of NiAl, TiN, Ru, Mo, Rh or Ir."], "members": [{"member": "2.9 for each 100 of all its sites, which is 4% of its Al sites", "r²SCAN": 40.3, "PBEsol": 39.3, "LDA": 39.1}, {"member": "6.2 for each 100 of all its sites, which is 9% of its Al sites", "r²SCAN": 74.3, "PBEsol": 73.1, "LDA": 72.9}, {"member": "11.9 for each 100 of all its sites, which is 18% of its Al sites", "r²SCAN": 122.0, "PBEsol": 117.0, "LDA": 116.0}], "agreement": {"margin": 2.0, "all methods": {"on_each_member's_sign": {"agree": 3, "disagree": 0}, "on_each_pair's_order": {"agree": 3, "disagree": 0}}, "PBEsol against r²SCAN": {"on_each_member's_sign": {"agree": 3, "disagree": 0}, "on_each_pair's_order": {"agree": 3, "disagree": 0}, "mean_difference": -2.4, "mean_absolute_difference_as_percent_of_the_mean_size": 3.0, "mean_absolute_difference_in_changes_between_members_as_percent_of_their_mean_size": 4.9}, "LDA against r²SCAN": {"on_each_member's_sign": {"agree": 3, "disagree": 0}, "on_each_pair's_order": {"agree": 3, "disagree": 0}, "mean_difference": -2.87, "mean_absolute_difference_as_percent_of_the_mean_size": 3.6, "mean_absolute_difference_in_changes_between_members_as_percent_of_their_mean_size": 5.9}}}]}